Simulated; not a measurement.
{"formula": "Y6RuPd5", "space_group": "Cmmm", "property": "plasma frequency and Fermi velocity", "method": {"name": "r²SCAN", "program": "The DFT code and BoltzTraP2 26.3.1", "known_error": "In our tests on 28 metals, its plasma frequencies missed the measured ones by 13% in the median and were mostly too high, most of all in the magnets Fe and FeSn, at 1.7 and 2.6 times the measured."}, "notes": ["BoltzTraP2 interpolated the bands from 6942 irreducible k-points. The sums over the Fermi surface are at 300 K, without spin–orbit coupling. The plasma frequency is Drude's, unscreened. All electrons are taken to have one mean free path λ, which isn't calculated. Correlations that make electrons heavier are left out."], "values": {"plasma_frequency_eV": 5.09, "rms_fermi_velocity_1e5_m_per_s": 6.17, "resistivity_times_mean_free_path_1e-16_ohm_m2": 12.2, "lowest_plasma_frequency_eV": 4.94, "highest_plasma_frequency_eV": 5.18, "resistivity_times_mean_free_path_along_best_axis_1e-16_ohm_m2": 11.3, "resistivity_times_mean_free_path_along_worst_axis_1e-16_ohm_m2": 13.1}, "structure": {"cell": {"a": 4.933, "b": 14.767, "c": 6.943}, "sites": [["Y", "4k", 0, 0, 0.2444], ["Y", "8n", 0, 0.3362, 0.2469], ["Ru", "2b", 0.5, 0, 0], ["Pd", "2c", 0.5, 0, 0.5], ["Pd", "4i", 0, 0.1665, 0], ["Pd", "4j", 0, 0.1681, 0.5]], "relaxed_in": "r²SCAN", "starting_structure": "a calculated one from the Alexandria database"}, "ground_state": {"method": "r²SCAN", "program": "dft", "energy_above_hull_meV_per_atom": 32, "magnetic_order": "none"}, "notes_on_the_results": {"notes": ["The plasma frequency is 5.18 eV along c, 5.15 along a and 4.94 along b, with a root mean square of 5.09. On their own k-mesh, these sums have 0.55 states per eV and atom at the Fermi level.", "The resistivity times λ is 11.3 × 10⁻¹⁶ Ω m² along c, 12.2 along a and 13.1 along b, with a harmonic mean of 12.2."]}, "run_times": {"this_property": ["r²SCAN single point with band energies, 21 runs (12 atoms, 200 k-points): from 8 s (bands at 70 k-points) to 52 s (bands at 320 k-points) on 16 vCPUs, summing to 8.9 min.", "BoltzTraP2, band interpolation and Boltzmann transport, 5 runs (12 atoms, 8 bands): from 4 s (70 irreducible k-points) to 45 s (2,498 irreducible k-points) on 4 vCPUs (AMD EPYC), summing to 69 s.", "BoltzTraP2, band interpolation and Boltzmann transport (12 atoms, 8 bands, 6,942 irreducible k-points): 3.8 min on 32 vCPUs (AMD EPYC).", "Together these used 4.5 vCPU-hours."]}}